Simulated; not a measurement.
{"material": "amorphous Sb₁₉Si₁₈Te₃₈.₄Se₂₄.₆", "family": "chalcogenide glasses", "design": {"Ge": 0, "As": 0, "Sb": 19, "Si": 18, "Ga": 0, "chalcogens": {"Te": 61, "Se": 39}}, "nominal_atomic_percent": {"Sb": 19, "Si": 18, "Te": 38.43, "Se": 24.57}, "method": "One small cell of this glass, which a learned potential quenched from the melt. r²SCAN-D3 in the DFT code relaxed the atoms without spin, in a cell whose volume the potential had set, and HSE06 was run on the result. A gap lies between a cell's highest filled and lowest empty levels at Γ. The gap without tail states leaves about four orbitals per hundred atoms out of each band. The formation energy is from the elements' crystals, with no correction. The quench is many orders of magnitude faster than any real melt's, and the glass has no hydrogen or pores, so a deposited film may be denser or lighter. This composition may crystallise or unmix when it is really melted. In tests r²SCAN-D3 lowered the potential's resting cells by 20 to 75 meV/atom, so the potential's structures are approximate. No glass with Sb and without Ge was compared with measurements. In such selenides this potential has given Sb four Se at 2.72 Å, where measured Ge–Ga–Sb–Se glasses have three at 2.58 Å, so this network may be its artefact.", "check_against_measurements": "None of these values has been checked against measurements.", "atoms_in_the_cell": {"Sb": 16, "Se": 20, "Si": 15, "Te": 31}, "shows_crystalline_order": false, "formation_energy_ev_per_atom": -0.119, "r2scan_gap_ev": 0.92, "r2scan_gap_without_tail_states_ev": 1.501, "hse06_gap_ev": 1.302, "hse06_gap_without_tail_states_ev": 1.886, "relaxation": {"converged": true, "steps": 14, "energy_change_ev": -1.116, "largest_force_left_ev_per_angstrom": 0.044}, "structure_from_the_learned_potential": {"cubic_cell_side_angstrom": 14.218, "positions_angstrom": {"Sb": [[9.902, 0.697, 3.428], [0.357, 9.522, 5.486], [7.065, 7.867, 11.917], [0.62, 12.435, 7.973], [0.777, 1.871, 11.485], [8.269, 11.77, 11.05], [6.822, 13.162, 0.45], [2.628, 4.223, 8.707], [8.169, 3.521, 0.751], [11.437, 9.935, 1.52], [2.414, 13.132, 0.241], [1.339, 3.995, 5.16], [5.583, 12.228, 7.489], [2.036, 2.966, 0.877], [12.607, 6.585, 11.599], [2.869, 7.754, 11.936]], "Se": [[1.06, 7.382, 13.815], [8.513, 7.453, 1.774], [1.925, 1.477, 8.301], [1.79, 8.683, 3.195], [6.111, 3.105, 13.427], [5.531, 5.354, 2.773], [12.284, 7.489, 1.925], [4.606, 11.884, 0.9], [12.362, 9.144, 12.194], [9.414, 1.34, 14.132], [10.201, 13.543, 11.27], [0.183, 7.172, 9.797], [7.059, 0.101, 8.246], [11.664, 10.454, 4.12], [10.239, 7.611, 5.108], [6.16, 1.766, 2.786], [7.34, 6.853, 7.434], [8.593, 2.584, 10.523], [9.144, 5.086, 13.13], [12.903, 14.064, 8.663]], "Si": [[7.159, 1.404, 6.417], [6.455, 3.668, 4.052], [8.694, 0.841, 12.01], [6.588, 0.205, 4.44], [8.209, 6.596, 5.333], [6.909, 7.118, 3.417], [12.441, 12.578, 4.254], [7.517, 4.054, 11.911], [0.178, 9.401, 13.2], [7.695, 8.973, 8.302], [13.932, 1.724, 7.87], [0.213, 5.286, 8.506], [10.388, 6.813, 2.941], [8.611, 4.313, 4.772], [3.564, 8.604, 4.541]], "Te": [[3.217, 0.782, 12.492], [2.276, 4.288, 11.477], [8.232, 10.866, 13.715], [9.221, 2.876, 6.73], [4.44, 13.295, 5.106], [3.012, 9.937, 6.646], [0.672, 12.466, 4.966], [5.303, 3.147, 6.267], [12.702, 3.561, 9.191], [4.0, 6.304, 5.55], [14.008, 10.954, 0.928], [3.36, 7.07, 8.142], [5.657, 9.321, 3.34], [2.155, 0.667, 2.477], [0.801, 4.853, 2.581], [13.149, 10.255, 7.97], [4.976, 7.94, 13.782], [6.127, 5.569, 10.499], [10.602, 4.277, 3.141], [6.396, 13.885, 11.763], [1.972, 10.457, 11.761], [5.814, 9.545, 9.957], [12.146, 13.861, 2.114], [7.773, 10.727, 6.505], [9.877, 9.09, 9.607], [8.111, 12.664, 3.375], [13.926, 6.095, 6.156], [13.469, 2.057, 5.412], [10.614, 6.404, 9.58], [10.893, 13.795, 5.825], [13.753, 2.451, 13.921]]}}, "structure_relaxed_by_dft": {"cubic_cell_side_angstrom": 14.218, "positions_angstrom": {"Sb": [[9.832, 0.62, 3.262], [0.323, 9.592, 5.244], [6.95, 7.731, 12.21], [0.459, 12.492, 7.716], [0.609, 1.945, 11.336], [8.497, 11.761, 11.202], [6.63, 13.295, 0.42], [2.65, 4.365, 8.639], [8.062, 3.276, 0.854], [11.499, 9.746, 1.536], [2.345, 13.07, 0.125], [1.588, 3.995, 5.186], [5.663, 12.194, 7.482], [2.154, 2.908, 0.655], [12.629, 6.438, 11.622], [2.812, 7.651, 11.852]], "Se": [[0.968, 7.238, 13.643], [8.702, 7.727, 2.087], [1.883, 1.503, 8.281], [2.011, 8.75, 3.061], [6.042, 2.85, 13.45], [5.801, 5.458, 2.824], [12.396, 7.364, 2.183], [4.556, 11.755, 0.475], [12.217, 8.94, 12.36], [9.527, 1.296, 14.068], [10.37, 13.707, 11.119], [14.121, 7.256, 9.639], [6.932, 0.137, 8.225], [11.46, 10.414, 4.093], [10.379, 7.488, 5.429], [5.937, 1.887, 2.858], [7.368, 6.731, 7.626], [8.647, 2.757, 10.62], [8.827, 5.182, 13.453], [12.819, 14.156, 8.418]], "Si": [[7.071, 1.445, 6.396], [6.459, 3.725, 4.182], [8.845, 0.908, 11.927], [6.458, 0.266, 4.432], [8.31, 6.558, 5.561], [7.07, 7.257, 3.671], [12.229, 12.553, 4.119], [7.4, 4.059, 12.066], [0.116, 9.314, 13.169], [7.793, 8.886, 8.4], [13.978, 1.78, 7.688], [0.218, 5.389, 8.336], [10.481, 6.816, 3.231], [8.611, 4.273, 4.945], [3.587, 8.674, 4.599]], "Te": [[2.907, 0.366, 12.06], [2.236, 4.282, 11.426], [8.329, 11.133, 13.974], [9.226, 2.712, 6.798], [4.457, 13.125, 5.126], [2.837, 10.128, 6.525], [0.484, 12.557, 4.755], [5.242, 3.203, 6.325], [12.685, 3.631, 8.909], [4.138, 6.47, 5.772], [14.031, 10.796, 0.961], [3.454, 7.131, 8.362], [5.776, 9.388, 3.523], [2.364, 0.672, 2.31], [1.641, 4.938, 2.549], [12.931, 10.398, 7.698], [4.725, 7.932, 13.89], [6.039, 5.568, 10.638], [10.487, 4.298, 3.235], [6.598, 13.866, 11.68], [1.817, 10.356, 11.66], [6.049, 9.552, 10.171], [11.967, 13.675, 1.888], [8.037, 10.792, 6.794], [10.133, 8.958, 9.307], [7.924, 12.719, 3.311], [14.1, 6.176, 5.922], [13.733, 2.051, 5.164], [10.139, 6.351, 10.222], [10.858, 13.944, 5.691], [13.77, 2.496, 13.907]]}}, "run_times": ["a learned potential's quench at 0.5 K/ps in LAMMPS, 4 melts to a run, 4 runs (399 to 401 atoms): 6,003 to 6,161 s each on 4 vCPUs (AMD EPYC).", "a learned potential's quench of 6 small cells in LAMMPS (83 atoms): 217 s on 4 vCPUs (AMD EPYC).", "r²SCAN-D3 relaxation, 6 runs (77 to 83 atoms): 130 to 1,103 s each on 16 vCPUs (AMD EPYC, Intel Xeon).", "r²SCAN-D3 single point, 6 runs (77 to 83 atoms): 27 to 41 s each on 16 vCPUs (AMD EPYC, Intel Xeon).", "HSE06 single point, 6 runs (77 to 83 atoms): 249 to 628 s each on 16 vCPUs (AMD EPYC, Intel Xeon)."]}